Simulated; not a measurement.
{"formula": "ScHfIr4Si2", "space_group": "Amm2", "property": "Bader charges", "method": {"name": "r²SCAN, with Bader's analysis of the density", "program": "our DFT code", "known_error": "In our tests on over 100 crystals, our DFT code's and VASP's mean charges of an element differed by 0.01 e in the median, and by about 0.3 e at most, in perchlorates, where our DFT code's match a calculation with all the electrons."}, "notes": ["Sites are numbered by element in the order of the structure's list, and are given only where an element's atoms differ by 0.05 e or more.", "A Bader charge is not an oxidation state: in a salt it's usually smaller, and in an alloy it also counts how the atoms share the space.", "Our own script averages the atoms' charges, and gives any maximum of the density on a bond between two like atoms of a non-metal or metalloid to those atoms.", "Electrons between the atoms, as in an electride, count as an atom's unless the density has a maximum there.", "The values leave out spin–orbit coupling."], "structure": {"cell": {"a": 6.907, "b": 3.675, "c": 9.637}, "sites": [["Sc", "2a", 0, 0, 0], ["Hf", "2b", 0.5, 0, 0.1133], ["Ir", "4c", 0.2046, 0, 0.6942], ["Ir", "4c", 0.2975, 0, 0.4177], ["Si", "2a", 0, 0, 0.2828], ["Si", "2b", 0.5, 0, 0.8324]], "relaxed_in": "r²SCAN", "starting_structure": "a calculated one from the Open Quantum Materials Database"}, "values": {"mean_charges_e": {"Sc": 1.66, "Hf": 1.85, "Ir": -1.33, "Si": 0.91}, "charges_of_unlike_sites_e": {"Si1": 0.88, "Si2": 0.94}, "mean_basin_volumes_Å3": {"Sc": 9.8, "Hf": 12.3, "Ir": 20.3, "Si": 9.6}}, "ground_state": {"method": "r²SCAN", "program": "our DFT code", "energy_above_hull_meV_per_atom": 85, "magnetic_order": "none"}, "run_times": {"this_property": ["Our DFT code, r²SCAN single point with Bader charges (8 atoms, 750 k-points): 57 s on 4 vCPUs (AMD EPYC)."]}}